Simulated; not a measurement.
{"formula": "GaN", "space_group": "P6_3mc", "property": "point defect", "of": {"defect": "interstitial Cr"}, "method": {"name": "HSE06 supercell at one k-point, with the atoms relaxed from where r²SCAN left them after a search in PBEsol, and corrected for its size, with r²SCAN's changes of energy in a larger supercell of 140 atoms", "program": "VASP 6.6.1, with our DFT code for the band gap and the permittivities, and pydefect 0.10.1 for the correction", "known_error": "Twelve levels of V to Ni in five semiconductors, none an oxide or halide, lay 0.2 eV too near the valence band on average and up to 0.75; those tests had no larger supercell and no relaxation in the hybrid. This method failed a later check on impurities of many sorts, though it would have passed without the cases in Ge. It missed 11 of 52 measured levels, and we allowed at most a fifth. With each missed one put at a band edge, it was off by 17% of the gap on average, and a guess of mid-gap by 24%. That leaves out 54 more, which it hadn't settled or hadn't been run for. Of the 33 in hosts other than Ge it missed 2, and was off by 9%, against that guess's 24%."}, "notes": ["Charges from +4 to 0 were calculated, in a supercell of 72 atoms whose images lie 9.5 Å apart. There, at one mean-value k-point, away from Γ, VASP relaxed 28 defect structures with PBEsol, and then, with r²SCAN, the best at each charge that the defect held. A relaxation stops, often at its first step in the second functional, once it is predicted to gain under 4 meV more in the first or 8 meV in the second, and that gain is counted. One that runs out of steps may have up to 50 meV left. The size correction (after Kumagai and Oba) uses a static permittivity of 9.6 to 10.6 by axis.", "Where Cr has a partly filled d or f shell, its levels are less sure, since its starting structures and spins come from semilocal functionals, and a hybrid too can misplace such a shell.", "Only its likeliest places were calculated, so a lower one may have been missed. Only the nearest neighbours are listed, so longer bonds may be left out.", "The remaining notes are on the crystal's structure and ground state.", "The gap in r²SCAN is typically 20 to 30% too narrow, by our tests."], "caution": "Some of these results are doubtful; see the notes after them.", "structure": {"cell": {"a": 3.183, "c": 5.183}, "sites": [["Ga", "2b", "1/3", "2/3", 0], ["N", "2b", "1/3", "2/3", 0.3768]], "relaxed_in": "r²SCAN", "starting_structure": "a calculated one from the Materials Project"}, "values": {"host_band_gap_eV": 3.2, "stable_charges": [3, 2, 1, 0], "further_charges_may_be_stable": true, "transition_levels": [{"charges": "+3/+2", "above_valence_band_eV": 1.4, "below_conduction_band_eV": 1.8}, {"charges": "+2/+1", "above_valence_band_eV": 2.46, "below_conduction_band_eV": 0.74}, {"charges": "+1/0", "above_valence_band_eV": null, "below_conduction_band_eV": null}], "capture_of_a_carrier": {"charge_before": 3, "captures": "electron", "zero_phonon_line_eV": 1.8, "relaxation_energy_eV": 0.73, "mean_phonon_energy_meV": 73, "huang_rhys_factor": 10.1, "classical_barrier_to_nonradiative_capture_eV": 0.39, "emission_peak_if_radiative_eV": 1.06, "emission_width_at_300_K_eV": 0.58}}, "ground_state": {"method": "r²SCAN", "program": "our DFT code", "energy_above_hull_meV_per_atom": 0, "magnetic_order": "none"}, "notes_on_the_results": {"notes": ["VASP then relaxed the perfect cell and six of the defect's structures in HSE06, on the same lattice. The perfect cell's atoms hardly moved. The valence-band top is the perfect cell's highest level, moved by r²SCAN's step from its k-point to the true top, and the gap of 3.2 eV is HSE06's by our DFT code.", "With r²SCAN, VASP also relaxed the states that are stable or nearly so in a larger supercell, of 140 atoms whose images lie 12.2 Å apart, and corrected them likewise. That changed their energies by −0.21 eV at +3, −0.06 eV at +2 and −0.06 eV at +1. HSE06 wasn't run in that cell, and its energies at those charges are given the same changes. A still larger cell might move a level by up to as much again, either way.", "As the Fermi level rises through the gap, the defect's charge goes from +3 to +2, then +1, then 0. (+3/+2) lies 1.40 eV above the valence-band top and 1.80 eV below the conduction-band bottom. (+2/+1) lies 2.46 eV above the valence-band top and 0.74 eV below the conduction-band bottom. (+1/0) isn't settled: at a charge of 0, a further electron may well be held like the one before it, but this method can't show by how much. It isn't known whether the defect can turn negative.", "Counting from the valence-band top, the study from r²SCAN's energies, in the same gap, has (+3/+2) at 1.62 eV; (+2/+1) at 2.38 eV; (+1/0) not settled.", "At a charge of +3, with three unpaired electrons and 92% of the atoms' spin on one Cr, it has 6 N at 2.01 to 2.30 Å and 3 Ga at 2.34 Å. At a charge of +2, with four unpaired electrons and 91% of the atoms' spin on one Cr, it has 4 N at 2.02 to 2.31 Å and 3 Ga at 2.34 to 2.37 Å. At a charge of +1, with five unpaired electrons and 86% of the atoms' spin on one Cr, it has 3 N at 2.04 Å and 6 Ga at 2.39 to 2.43 Å.", "The defect's own relaxation in HSE06 gained 0.07 eV at +4, 0.01 eV at +3, 0.01 eV at +2, 0.01 eV at +1 and 0.02 eV at 0.", "At a charge of +3 the defect can capture an electron from the conduction-band bottom, which frees 1.80 eV. The atoms then move, by 2.1 amu^½ Å in mass-weighted distance, and give 0.73 eV to phonons, so the emission peaks at 1.06 eV. Of that relaxation, 0.16 eV is the correction for the cell's size, mostly for the ions' polarisation beyond it. The motion and its forces are only those within the cell. By the forces that set off that motion, the phonons' mean energy is 73 meV, and so the Huang–Rhys factor is 10. That makes the band 0.54 eV wide at half its height in the cold, and 0.58 eV at 300 K. The two states' parabolas cross 0.39 eV up, which is the classical barrier to capture without light. Any error in HSE06's gap passes into these energies. Stiff modes rule the phonons' mean energy, so the Huang–Rhys factor is a lower bound. This isn't the light of a transition within Cr's own d or f shells, which wasn't calculated. In our one test, HSE06 put the emission of C in GaN 0.6 eV too low.", "These further numbers aren't settled. By HSE06's own states, at +4, +3, +2, +1 and 0, (+1/0) lies 0.74 eV inside the conduction band. The energy of so spread an electron depends on the cell. At its one k-point, the perfect crystal's lowest empty level lies 1.11 eV above the conduction-band bottom, and the electron gains up to 0.16 eV by exchange with itself.", "HSE06 often makes so wide a gap too narrow, by a few tenths of an eV or, in the widest, by over 2 eV, so levels may lie further from one edge or both than is given, and one just inside the true gap may be missed.", "The functionals r²SCAN and HSE06 agree that this defect can turn positive (a donor level), and that it is stable at a charge of +3, +2, +1 and 0. A level counts here however deep it is, and needn't dope the crystal. Further charges may be stable in each. Of the levels that can be compared, (+3/+2) differs most: r²SCAN and HSE06 put it 51% and 44% of the way up their gaps, and differ by 7% of the gap. Levels that aren't settled in r²SCAN or HSE06 are left out of this comparison, and the functionals may differ more on those. These results aren't independent: the hybrid starts from r²SCAN's structures and spins and tries no other charge, and r²SCAN takes HSE06's band edges. The defect wasn't calculated in DD-RSH-CAM.", "Across a series of dopants between the atoms in this crystal, r²SCAN, HSE06 and DD-RSH-CAM mostly agree on the trend of the levels that all three give as values. Among 7 dopants, 11 pairs of those levels have the same charges and lie at least 5% of the gap apart in some functional, and all three put 10 of these pairs in the same order. That leaves out any level that one of them doesn't settle, on which they may agree less. On whether a dopant can turn positive, negative, both or neither anywhere in the gap, they agree for 10 of the 10 whose stable charges all three give."]}, "run_times": {"this_property": ["Our DFT code, r²SCAN single point (4 atoms, 245 k-points): 5 s on 4 vCPUs (AMD EPYC).", "Our DFT code, HSE06 single point (4 atoms, 245 k-points): 9 s on 16 vCPUs (AMD EPYC).", "Our DFT code, r²SCAN single point with band energies (4 atoms, 486 k-points, bands at 4 k-points): 3 s on 4 vCPUs (AMD EPYC).", "Our DFT code, r²SCAN DFPT Γ-point phonons, permittivity and Born charges with their ground state (4 atoms, 486 k-points, further k-points of its own for the field's response): 17 s on 4 vCPUs (AMD EPYC).", "pydefect, finite-size charge corrections, 38 runs: 1 to 3 s each on 4 vCPUs (AMD EPYC), summing to 86 s.", "Its runs, timed or not, include those on the perfect crystal, and the semilocal search for the defect's structures."]}}